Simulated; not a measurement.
{"formula": "NaTl3Th2Te6", "space_group": "C2/m", "property": "Bader charges", "method": {"name": "r²SCAN+rVV10, with Bader's analysis of the density", "program": "our DFT code", "known_error": "In our tests on over 100 crystals, our DFT code's and VASP's mean charges of an element differed by 0.01 e in the median, and by about 0.3 e at most, in perchlorates, where our DFT code's match a calculation with all the electrons."}, "notes": ["A Bader charge is not an oxidation state: in a salt it's usually smaller, and in an alloy it also counts how the atoms share the space.", "Our own script averages the atoms' charges, and gives any maximum of the density on a bond between two like atoms of a non-metal or metalloid to those atoms.", "The values leave out spin–orbit coupling.", "The remaining notes are on the crystal's structure and ground state.", "The gap in r²SCAN+rVV10 is typically 20 to 30% too narrow, by our tests."], "values": {"mean_charges_e": {"Na": 0.85, "Tl": 0.49, "Th": 2.03, "Te": -1.06}, "mean_basin_volumes_Å3": {"Na": 10.4, "Tl": 32.6, "Th": 24.2, "Te": 46.0}}, "structure": {"cell": {"a": 7.88, "b": 13.615, "c": 8.474, "beta": 107.75}, "sites": [["Na", "2a", 0, 0, 0], ["Tl", "2d", 0, 0.5, 0.5], ["Tl", "4h", 0, 0.1614, 0.5], ["Th", "4g", 0, 0.3326, 0], ["Te", "4i", 0.2741, 0, 0.7832], ["Te", "8j", 0.2503, 0.3255, 0.7743]], "relaxed_in": "r²SCAN+rVV10", "starting_structure": "a calculated one, made by putting other elements into a structure from the Materials Project or the Crystallography Open Database and relaxing it with the learned potential PET-OMat"}, "ground_state": {"method": "r²SCAN+rVV10", "program": "our DFT code", "energy_above_hull_meV_per_atom": 3, "magnetic_order": "none"}, "run_times": {"this_property": ["Our DFT code, r²SCAN+rVV10 single point with Bader charges (12 atoms, 100 k-points): 21 s on 16 vCPUs (Intel Xeon)."]}}